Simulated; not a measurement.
{"formula": "CsNiUTe3", "space_group": "Cmcm", "property": "electric field gradients and quadrupole couplings", "method": {"name": "r²SCAN+rVV10", "program": "our DFT code", "known_error": "In our tests on 74 crystals, none a known magnet or with a U, 83 quadrupole couplings lay typically 10% from the measured ones, but small ones can be far off, and in four salts with nearly degenerate d orbitals Fe's Mössbauer splittings were mostly 1.6 to 3 times too large."}, "notes": ["The gradients are for atoms at rest. Vzz is the tensor's principal value of largest size. A coupling is the size of eQVzz/h, for the isotope's tabulated quadrupole moment Q (Stone, IAEA, INDC(NDS)-0833, 2021). A site's number counts its element's sites in the structure's order.", "Spin–orbit coupling is left out, which can move the gradients at and beside U and Te. In our tests it moved some heavy elements' by next to nothing, and Bi's in Bi₂Se₃ by over half.", "The gradient at Ni is less sure than the known error says. In our repeats of gradients over 0.3 × 10²¹ V/m² that passed our other checks, our DFT code's and VASP's sizes differed by over a quarter at 17 of 48 sites of Ni and 12 of 44 of Ir, against 4% of all others.", "The gradients are those of the magnetic state, whose order, uneven filling of the orbitals or slight distortion can give a site a gradient or an asymmetry that the structure's symmetry forbids. Where it makes a site's atoms differ, the largest is given. An NQR line leaves out the hyperfine field of that order, which would split it.", "The remaining notes are on the crystal's structure and ground state.", "A partly filled 5f shell has several states in r²SCAN, and a calculation can end in one that is up to 0.1 eV per atom above the lowest, with another gap and another ranking of the magnetic orders. In our tests, r²SCAN's volumes for metals with moments on uranium ran from 4% too small to 7% too large.", "DFT can miss strong correlation in the 5f bands of uranium, so the real states at the Fermi level may be quite different.", "r²SCAN+rVV10 can give a metal moments that are too large, or that the real one lacks, and can choose the wrong order."], "caution": "Some of these results are doubtful; see the notes after them.", "structure": {"cell": {"a": 4.244, "b": 16.829, "c": 11.428}, "sites": [["Cs", "4c", 0, 0.2614, 0.25], ["Ni", "4c", 0, 0.535, 0.25], ["U", "4a", 0, 0, 0], ["Te", "4c", 0, 0.9465, 0.25], ["Te", "8f", 0, 0.3769, 0.5651]], "relaxed_in": "r²SCAN+rVV10", "starting_structure": "a guess, made by putting other elements into another crystal's structure, and relaxing or resizing it with learned potentials"}, "values": {"sites": {"Cs": {"Vzz_1e21_V_per_m2": 5.14, "asymmetry": 0.66, "Vzz_axis": "along a", "isotope": "133Cs", "quadrupole_coupling_size_MHz": 0.426, "highest_NQR_line_MHz": 0.087}, "Ni": {"Vzz_1e21_V_per_m2": -5.37, "asymmetry": 0.69, "isotope": "61Ni", "quadrupole_coupling_size_MHz": 21.0, "highest_NQR_line_MHz": 11.3}, "U": {"Vzz_1e21_V_per_m2": null}, "Te1": {"Vzz_1e21_V_per_m2": -18.6, "asymmetry": 0.7}, "Te2": {"Vzz_1e21_V_per_m2": 15.4, "asymmetry": 0.01}}}, "ground_state": {"method": "r²SCAN+rVV10", "program": "our DFT code", "energy_above_hull_meV_per_atom": 6, "magnetic_order": "antiferromagnetic", "kind_of_order_is_decided_in_this_method": false}, "notes_on_the_results": {"notes": ["In 10²¹ V/m², Vzz comes out as −7.3 (asymmetry 0.66) at U. That isn't given as a value, since the f shell may be partly filled, and this calculation can't be relied on for which of its orbitals are filled.", "At Ni, Te1 and Te2, a coarser mesh of k-points may change the gradient by up to a quarter, or by 0.04 × 10²¹ V/m² where it is small.", "The remaining notes are on the crystal's structure and ground state.", "The ground state's moments on uranium are the spins alone, without the orbital moments that spin–orbit coupling brings. The real moments on uranium, and their order, may be quite different, and in many such metals they vanish.", "The magnetic order is undecided, since the lowest states are too close to rank with confidence."]}, "run_times": {"this_property": ["Our DFT code, r²SCAN+rVV10 single point with electric field gradients, 2 runs (24 atoms, spin-polarised): 1.7 min (108 k-points) and 3.5 min (240 k-points) on 16 vCPUs (AMD EPYC)."]}}